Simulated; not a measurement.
{"formula": "GaSe", "space_group": "R-3m", "property": "relaxed structure and formation energy", "method": {"name": "r²SCAN+rVV10", "program": "dft", "known_error": "On layered crystals in our tests, it missed measured formation enthalpies by 0.08 eV per atom and volumes by 1.9% on average. Its competing phases and elements may have used any of our builds. Put on one zero, their energies agreed within 0.13 meV per atom in nine of ten, but about one magnetic run in fifty ended in another state."}, "notes": ["A learned potential took the relaxation's first steps, and DFT finished it. No distortion of lower symmetry was looked for, except any that an order of spins or orbitals brings, so the crystal may be unstable against one.", "The hull is built from a list of measured and predicted phases of these elements, in the same method. Most of those were relaxed by a learned potential and then loosely by DFT, which in a few left the potential's cell as it was.", "The formation energy is relative to α-Ga and trigonal Se.", "The gap in r²SCAN+rVV10 is typically 20 to 30% too narrow, by our tests."], "structure": {"cell": {"a": 3.765, "c": 24.049}, "sites": [["Ga", "6c", 0, 0, 0.0504], ["Se", "6c", 0, 0, 0.235]], "relaxed_in": "r²SCAN+rVV10", "before_relaxation": {"source": "a calculated one from the Alexandria database", "space_group": "R-3m", "cell": {"a": 3.826, "c": 26.112}, "sites": [["Ga", "6c", 0, 0, 0.0471], ["Se", "6c", 0, 0, 0.2415]]}}, "values": {"formation_energy_eV_per_atom": -0.672, "energy_above_hull_meV_per_atom": 0, "cohesive_energy_eV_per_atom": 3.54, "band_gap_eV": 1.29, "gap_is_direct": true, "least_direct_gap_eV": 1.29, "density_g_per_cm3": 5.02, "volume_Å3_per_atom": 24.6, "magnetic_order": "none", "dimensions_of_bonding": 2, "is_polar": false, "nearest_neighbours_Å": {"Ga–Ga": 2.42, "Ga–Se": 2.46}, "neighbours": {"Ga": "1 Ga at 2.42 Å and 3 Se at 2.46 Å [GaSe₃, with angles of 100°]", "Se": "3 Ga at 2.46 Å"}, "lowest_mixture_of_other_formulas": [{"formula": "Ga7Se10", "space_group": "R32", "share_of_atoms": 0.85, "formation_energy_eV_per_atom": -0.69, "structure_is_by_analogy": true}, {"formula": "Ga", "share_of_atoms": 0.15}], "energy_above_that_mixture_meV_per_atom": -86}, "measured": ["Measured on GaSe (P-6m2): band gap 1.91 eV (spectroscopic ellipsometry).", "Measured on GaSe (2H): band gap 2.1 eV (indirect).", "Measured on GaSe (layered): band gap 2.05 eV (300 K, direct).", "Measured on GaSe (hexagonal): density 5.03 g/cm³ (300 K).", "Measured on GaSe (hexagonal, layered): density 5.03 g/cm³.", "Measured on GaSe (phase not stated): formation enthalpy -146.4 kJ/mol (298 K).", "Measured on GaSe (phase not stated): formation enthalpy -161.2 kJ/mol.", "Measured on GaSe (phase not stated): formation enthalpy -38 kcal/mol, or -0.824 eV/atom (298 K).", "Measured on GaSe (phase not stated): smallest direct gap 2.11 eV (77 K, at zone centre, electroreflectance).", "Measured on GaSe (phase not stated): smallest direct gap 2.0 eV (single crystal, 298 K, E0 reflection peak at zone centre, same for both polarizations).", "Measured on GaSe (mixed γ-ε): smallest direct gap 2.13 eV (single crystal, 1.5 K, at zone centre, mixed γ-ε stacking, exciton series fit).", "Measured on GaSe (P63/mmc): volume 24.13 Å³/atom (diffraction)."], "notes_on_the_results": {"notes": ["Through its 3 Se, Ga shares corners with 6 Ga (Ga–Se–Ga 100°).", "The strongest bonds, judged by their lengths, form layers, and the shortest contact between those is Se–Se at 3.94 Å.", "Another structure of this formula, a measured one (COD 2105478) in space group P-6m2, lies 4 meV per atom below the crystal, which counts as a tie, and has nearly the same volume.", "No moments survive from a start with parallel spins.", "The band gap is direct, at the zone-boundary point k = (0, 0, 1.5). Here k is in the reciprocal axes of the conventional cell."]}, "run_times": {"relaxation_and_ground_state": ["The learned potential PET-MAD, first guess at the structure, which DFT may not use (4 atoms): 19 s on 4 vCPUs (AMD EPYC).", "r²SCAN+rVV10 single point (4 atoms, 100 k-points, spin-polarised): 7 s on 4 vCPUs (AMD EPYC).", "r²SCAN+rVV10 relaxation, 2 runs (4 atoms): 8 s (100 k-points, 7 steps) and 13 s (400 k-points, 5 steps) on 4 vCPUs (AMD EPYC).", "r²SCAN+rVV10 single point with band energies, 2 runs (4 atoms, 100 k-points): 5 s (bands at 19 k-points) and 7 s (bands at 80 k-points) on 4 vCPUs (AMD EPYC).", "Together these used 3.9 vCPU-minutes."]}}